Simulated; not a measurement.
{"material": "amorphous Hf₀.₅Zr₀.₅O₁.₂₂N₀.₅₂ on GaN", "family": "amorphous insulators on GaN and silicon carbide", "design": {"channel": "GaN", "host": "Hf", "guest": "Zr", "share": 0.5, "nitrogen": 0.3}, "what": "one periodic stack of amorphous Hf₀.₅Zr₀.₅O₁.₂₂N₀.₅₂ and GaN(0001), with two interfaces", "formula": "Ga120Hf20Zr20H18N144O53", "method": "Quenched from the melt with the learned potential PET-MAD, and partly relaxed in r²SCAN with the channel's inner planes held. The barriers use this stack's line-up, HSE06 edges for the channel, and dielectric-dependent PBE0 edges for the vibrating glass. The channel is two mirrored halves, whose backs are capped with hydrogen and face each other across a gap.", "check_against_measurements": {"summary": "Barriers for holes were compared with 18 photoemission values from three groups, mostly of simple oxides on GaN. A change of insulator within one group's values was 0.63 eV off, against 1.03 eV for predicting no change, but among the metal oxides alone it was hardly better than predicting no change. Barriers for electrons failed the same check (1.6 eV off, no better than no change), and oxynitrides, the interface's own dipole and the other properties are unchecked.", "properties": {"barrier for holes": {"bar": "missed, with an error in a change of 0.63 eV, where 0.5 was allowed and predicting no change gives 1.03", "least_change_taken_as_resolved": "0.65 eV"}}, "failed": {"barrier for electrons": "an error in a change of 1.63 eV, against a bar of 0.50 and 1.60 for predicting no change"}}, "known_limit": "Against 12 measured cases on GaN and SiC, ten of this method's conduction edges were within about 0.8 eV, as often high as low. MgO's was about 3 eV too low, and that of an oxide of Al and Ti 1.5 eV too high. So a change in the barrier for electrons between insulators was no better than predicting none.", "caveats": ["By our own rule, a cell is partly crystallised if its cations' strongest Bragg peak is over half a perfect crystal's. Glassy ones have 0.15 to 0.4 of it, and some lie between.", "The hybrid's gaps of these glasses can miss those of real films by about 2 eV either way. Silica's is 9.9 eV against a measured 8.9 (Afanas'ev and Stesmans, 2000), and MgO's barriers on GaN are 2.3 eV for holes and 0.1 for electrons, against a measured 1.2 and 2.8 (Supardan and colleagues, 2019)."], "against_photoemission": "This very pair wasn't compared. In the check's HfO₂ on GaN, the barrier for holes is 0.31 eV above the median of 2 series of measurements (whose values span 1.3 eV). In the check's ZrO₂ on GaN, the insulator's conduction edge over the channel's valence edge is 0.32 eV below one group's measured value, and the barrier for holes is 0.75 eV above one group's measured value. Nitrogen moves the valence edge, and this design may miss by another amount.", "quench_ps": 13.8, "partly_crystallised": false, "strongest_bragg_peak_of_the_cations": 0.319, "barriers_ev": {"electrons": 0.647, "holes": 0.278}, "r2scan_gap_at_one_k_point_ev": 2.026, "largest_force_left_ev_angstrom": 0.085, "structure_from_learned_potential": {"lattice_angstrom": [[9.567, 5.524, 0.0], [-9.567, 5.524, 0.0], [0.0, 0.0, 47.56]], "sites_fractional": [["Ga", 0.0029, 0.5082, 0.5894], ["Ga", 0.1653, 0.8383, 0.5858], ["Ga", 0.0003, 0.0115, 0.5934], ["Ga", 0.1684, 0.3436, 0.5878], ["Ga", 0.3351, 0.6753, 0.589], ["Ga", 0.33, 0.1731, 0.5939], ["Ga", 0.5, 0.507, 0.5898], ["Ga", 0.6646, 0.8405, 0.5926], ["Ga", 0.5019, 0.0065, 0.5918], ["Ga", 0.6653, 0.338, 0.5827], ["Ga", 0.8304, 0.6765, 0.5923], ["Ga", 0.8354, 0.1772, 0.5903], ["N", 0.1668, 0.6713, 0.5747], ["N", 0.3364, 0.0097, 0.5773], ["N", 0.1668, 0.1719, 0.577], ["N", 0.3375, 0.5089, 0.5754], ["N", 0.5029, 0.8429, 0.5763], ["N", 0.4959, 0.3351, 0.5768], ["N", 0.6667, 0.6749, 0.577], ["N", 0.8326, 0.0079, 0.578], ["N", 0.6657, 0.1709, 0.5759], ["N", 0.833, 0.5083, 0.5775], ["N", 0.9959, 0.8414, 0.577], ["N", 0.9985, 0.3409, 0.5756], ["Ga", 0.1673, 0.6668, 0.5344], ["Ga", 0.3352, 0.0027, 0.5359], ["Ga", 0.1663, 0.166, 0.536], ["Ga", 0.3342, 0.5014, 0.5349], ["Ga", 0.5012, 0.8347, 0.5357], ["Ga", 0.4966, 0.3327, 0.5349], ["Ga", 0.6669, 0.6684, 0.536], ["Ga", 0.8334, 0.0004, 0.5365], ["Ga", 0.6663, 0.1648, 0.5346], ["Ga", 0.8355, 0.5033, 0.535], ["Ga", 0.9983, 0.8349, 0.5357], ["Ga", 0.9995, 0.3338, 0.535], ["N", 0.0, 0.5, 0.5219], ["N", 0.1667, 0.8333, 0.5219], ["N", 0.0, 0.0, 0.5219], ["N", 0.1667, 0.3333, 0.5219], ["N", 0.3333, 0.6667, 0.5219], ["N", 0.3333, 0.1667, 0.5219], ["N", 0.5, 0.5, 0.5219], ["N", 0.6667, 0.8333, 0.5219], ["N", 0.5, 0.0, 0.5219], ["N", 0.6667, 0.3333, 0.5219], ["N", 0.8333, 0.6667, 0.5219], ["N", 0.8333, 0.1667, 0.5219], ["Ga", 0.0, 0.5, 0.4807], ["Ga", 0.1667, 0.8333, 0.4807], ["Ga", 0.0, 0.0, 0.4807], ["Ga", 0.1667, 0.3333, 0.4807], ["Ga", 0.3333, 0.6667, 0.4807], ["Ga", 0.3333, 0.1667, 0.4807], ["Ga", 0.5, 0.5, 0.4807], ["Ga", 0.6667, 0.8333, 0.4807], ["Ga", 0.5, 0.0, 0.4807], ["Ga", 0.6667, 0.3333, 0.4807], ["Ga", 0.8333, 0.6667, 0.4807], ["Ga", 0.8333, 0.1667, 0.4807], ["N", 0.1667, 0.6667, 0.4673], ["N", 0.3333, 1.0, 0.4673], ["N", 0.1667, 0.1667, 0.4673], ["N", 0.3333, 0.5, 0.4673], ["N", 0.5, 0.8333, 0.4673], ["N", 0.5, 0.3333, 0.4673], ["N", 0.6667, 0.6667, 0.4673], ["N", 0.8333, 1.0, 0.4673], ["N", 0.6667, 0.1667, 0.4673], ["N", 0.8333, 0.5, 0.4673], ["N", 0.0, 0.8333, 0.4673], ["N", 1.0, 0.3333, 0.4673], ["Ga", 0.1667, 0.6667, 0.4261], ["Ga", 0.3333, 1.0, 0.4261], ["Ga", 0.1667, 0.1667, 0.4261], ["Ga", 0.3333, 0.5, 0.4261], ["Ga", 0.5, 0.8333, 0.4261], ["Ga", 0.5, 0.3333, 0.4261], ["Ga", 0.6667, 0.6667, 0.4261], ["Ga", 0.8333, 1.0, 0.4261], ["Ga", 0.6667, 0.1667, 0.4261], ["Ga", 0.8333, 0.5, 0.4261], ["Ga", 0.0, 0.8333, 0.4261], ["Ga", 1.0, 0.3333, 0.4261], ["N", 0.0, 0.5, 0.4127], ["N", 0.1667, 0.8333, 0.4127], ["N", 0.0, 0.0, 0.4127], ["N", 0.1667, 0.3333, 0.4127], ["N", 0.3333, 0.6667, 0.4127], ["N", 0.3333, 0.1667, 0.4127], ["N", 0.5, 0.5, 0.4127], ["N", 0.6667, 0.8333, 0.4127], ["N", 0.5, 0.0, 0.4127], ["N", 0.6667, 0.3333, 0.4127], ["N", 0.8333, 0.6667, 0.4127], ["N", 0.8333, 0.1667, 0.4127], ["Ga", 0.0, 0.5, 0.3715], ["Ga", 0.1667, 0.8333, 0.3715], ["Ga", 0.0, 0.0, 0.3715], ["Ga", 0.1667, 0.3333, 0.3715], ["Ga", 0.3333, 0.6667, 0.3715], ["Ga", 0.3333, 0.1667, 0.3715], ["Ga", 0.5, 0.5, 0.3715], ["Ga", 0.6667, 0.8333, 0.3715], ["Ga", 0.5, 0.0, 0.3715], ["Ga", 0.6667, 0.3333, 0.3715], ["Ga", 0.8333, 0.6667, 0.3715], ["Ga", 0.8333, 0.1667, 0.3715], ["N", 0.1667, 0.6667, 0.358], ["N", 0.3333, 1.0, 0.358], ["N", 0.1667, 0.1667, 0.358], ["N", 0.3333, 0.5, 0.358], ["N", 0.5, 0.8333, 0.358], ["N", 0.5, 0.3333, 0.358], ["N", 0.6667, 0.6667, 0.358], ["N", 0.8333, 1.0, 0.358], ["N", 0.6667, 0.1667, 0.358], ["N", 0.8333, 0.5, 0.358], ["N", 0.0, 0.8333, 0.358], ["N", 1.0, 0.3333, 0.358], ["H", 0.3333, 1.0, 0.3366], ["H", 0.1667, 0.1667, 0.3366], ["H", 0.3333, 0.5, 0.3366], ["H", 0.5, 0.8333, 0.3366], ["H", 0.6667, 0.6667, 0.3366], ["H", 0.6667, 0.1667, 0.3366], ["H", 0.8333, 0.5, 0.3366], ["H", 0.0, 0.8333, 0.3366], ["H", 1.0, 0.3333, 0.3366], ["Ga", 0.0001, 0.4953, 0.0005], ["Ga", 0.1702, 0.8335, 0.001], ["Ga", 0.0035, 0.9924, 0.0011], ["Ga", 0.1634, 0.3228, 0.9984], ["Ga", 0.3342, 0.6618, 0.0071], ["Ga", 0.3358, 0.1629, 0.9999], ["Ga", 0.5009, 0.4953, 0.9997], ["Ga", 0.672, 0.8312, 0.0009], ["Ga", 0.4992, 0.9936, 0.9973], ["Ga", 0.6662, 0.3264, 0.9995], ["Ga", 0.8364, 0.6623, 0.9996], ["Ga", 0.8355, 0.1587, 0.9995], ["N", 0.167, 0.6628, 0.0136], ["N", 0.3386, 0.9989, 0.0136], ["N", 0.1697, 0.1623, 0.0136], ["N", 0.3298, 0.4917, 0.0132], ["N", 0.502, 0.83, 0.0133], ["N", 0.5021, 0.3298, 0.0134], ["N", 0.6671, 0.6625, 0.0137], ["N", 0.8374, 0.9968, 0.0139], ["N", 0.6676, 0.1584, 0.0126], ["N", 0.8325, 0.4936, 0.0135], ["N", 0.0012, 0.8272, 0.0149], ["N", 0.0011, 0.3274, 0.013], ["Ga", 0.1649, 0.6663, 0.0554], ["Ga", 0.3346, 0.0005, 0.0544], ["Ga", 0.1674, 0.1661, 0.0545], ["Ga", 0.3328, 0.4967, 0.0551], ["Ga", 0.5021, 0.8354, 0.0551], ["Ga", 0.5007, 0.3326, 0.0544], ["Ga", 0.6672, 0.6661, 0.0545], ["Ga", 0.8344, 0.0003, 0.0548], ["Ga", 0.6669, 0.1657, 0.0539], ["Ga", 0.8325, 0.4992, 0.0544], ["Ga", 0.9996, 0.8324, 0.0551], ["Ga", 0.0002, 0.3321, 0.0542], ["N", 0.0, 0.5, 0.0681], ["N", 0.1667, 0.8333, 0.0681], ["N", 0.0, 0.0, 0.0681], ["N", 0.1667, 0.3333, 0.0681], ["N", 0.3333, 0.6667, 0.0681], ["N", 0.3333, 0.1667, 0.0681], ["N", 0.5, 0.5, 0.0681], ["N", 0.6667, 0.8333, 0.0681], ["N", 0.5, 0.0, 0.0681], ["N", 0.6667, 0.3333, 0.0681], ["N", 0.8333, 0.6667, 0.0681], ["N", 0.8333, 0.1667, 0.0681], ["Ga", 0.0, 0.5, 0.1092], ["Ga", 0.1667, 0.8333, 0.1092], ["Ga", 0.0, 0.0, 0.1092], ["Ga", 0.1667, 0.3333, 0.1092], ["Ga", 0.3333, 0.6667, 0.1092], ["Ga", 0.3333, 0.1667, 0.1092], ["Ga", 0.5, 0.5, 0.1092], ["Ga", 0.6667, 0.8333, 0.1092], ["Ga", 0.5, 0.0, 0.1092], ["Ga", 0.6667, 0.3333, 0.1092], ["Ga", 0.8333, 0.6667, 0.1092], ["Ga", 0.8333, 0.1667, 0.1092], ["N", 0.1667, 0.6667, 0.1227], ["N", 0.3333, 1.0, 0.1227], ["N", 0.1667, 0.1667, 0.1227], ["N", 0.3333, 0.5, 0.1227], ["N", 0.5, 0.8333, 0.1227], ["N", 0.5, 0.3333, 0.1227], ["N", 0.6667, 0.6667, 0.1227], ["N", 0.8333, 1.0, 0.1227], ["N", 0.6667, 0.1667, 0.1227], ["N", 0.8333, 0.5, 0.1227], ["N", 0.0, 0.8333, 0.1227], ["N", 1.0, 0.3333, 0.1227], ["Ga", 0.1667, 0.6667, 0.1638], ["Ga", 0.3333, 1.0, 0.1638], ["Ga", 0.1667, 0.1667, 0.1638], ["Ga", 0.3333, 0.5, 0.1638], ["Ga", 0.5, 0.8333, 0.1638], ["Ga", 0.5, 0.3333, 0.1638], ["Ga", 0.6667, 0.6667, 0.1638], ["Ga", 0.8333, 1.0, 0.1638], ["Ga", 0.6667, 0.1667, 0.1638], ["Ga", 0.8333, 0.5, 0.1638], ["Ga", 0.0, 0.8333, 0.1638], ["Ga", 1.0, 0.3333, 0.1638], ["N", 0.0, 0.5, 0.1773], ["N", 0.1667, 0.8333, 0.1773], ["N", 0.0, 0.0, 0.1773], ["N", 0.1667, 0.3333, 0.1773], ["N", 0.3333, 0.6667, 0.1773], ["N", 0.3333, 0.1667, 0.1773], ["N", 0.5, 0.5, 0.1773], ["N", 0.6667, 0.8333, 0.1773], ["N", 0.5, 0.0, 0.1773], ["N", 0.6667, 0.3333, 0.1773], ["N", 0.8333, 0.6667, 0.1773], ["N", 0.8333, 0.1667, 0.1773], ["Ga", 0.0, 0.5, 0.2184], ["Ga", 0.1667, 0.8333, 0.2184], ["Ga", 0.0, 0.0, 0.2184], ["Ga", 0.1667, 0.3333, 0.2184], ["Ga", 0.3333, 0.6667, 0.2184], ["Ga", 0.3333, 0.1667, 0.2184], ["Ga", 0.5, 0.5, 0.2184], ["Ga", 0.6667, 0.8333, 0.2184], ["Ga", 0.5, 0.0, 0.2184], ["Ga", 0.6667, 0.3333, 0.2184], ["Ga", 0.8333, 0.6667, 0.2184], ["Ga", 0.8333, 0.1667, 0.2184], ["N", 0.1667, 0.6667, 0.2319], ["N", 0.3333, 1.0, 0.2319], ["N", 0.1667, 0.1667, 0.2319], ["N", 0.3333, 0.5, 0.2319], ["N", 0.5, 0.8333, 0.2319], ["N", 0.5, 0.3333, 0.2319], ["N", 0.6667, 0.6667, 0.2319], ["N", 0.8333, 1.0, 0.2319], ["N", 0.6667, 0.1667, 0.2319], ["N", 0.8333, 0.5, 0.2319], ["N", 0.0, 0.8333, 0.2319], ["N", 1.0, 0.3333, 0.2319], ["H", 0.3333, 1.0, 0.2533], ["H", 0.1667, 0.1667, 0.2533], ["H", 0.3333, 0.5, 0.2533], ["H", 0.5, 0.8333, 0.2533], ["H", 0.6667, 0.6667, 0.2533], ["H", 0.6667, 0.1667, 0.2533], ["H", 0.8333, 0.5, 0.2533], ["H", 0.0, 0.8333, 0.2533], ["H", 1.0, 0.3333, 0.2533], ["Zr", 0.8011, 0.051, 0.7252], ["O", 0.1954, 0.4989, 0.7894], ["O", 0.5841, 0.4343, 0.8462], ["N", 0.3361, 0.6882, 0.6283], ["Hf", 0.3555, 0.5155, 0.7075], ["Zr", 0.5547, 0.8351, 0.7651], ["O", 0.1186, 0.684, 0.8064], ["O", 0.8508, 0.1525, 0.9589], ["Zr", 0.2904, 0.8394, 0.883], ["N", 0.1682, 0.3646, 0.6264], ["N", 0.4924, 0.8815, 0.8863], ["O", 0.1825, 0.5202, 0.7346], ["O", 0.3216, 0.3762, 0.7381], ["N", 0.9915, 0.0344, 0.6344], ["Hf", 0.014, 0.526, 0.8869], ["O", 0.9855, 0.2275, 0.7374], ["O", 0.7657, 0.9016, 0.6928], ["O", 0.952, 0.8783, 0.8541], ["N", 0.3103, 0.167, 0.6351], ["Hf", 0.8025, 0.8325, 0.8831], ["O", 0.6845, 0.8408, 0.962], ["O", 0.6883, 0.2728, 0.8625], ["N", 0.116, 0.7462, 0.7359], ["O", 0.8272, 0.44, 0.9076], ["O", 0.1295, 0.2009, 0.7875], ["O", 0.8949, 0.4428, 0.7327], ["N", 0.0464, 0.576, 0.6843], ["Hf", 0.2407, 0.7822, 0.7002], ["N", 0.1703, 0.3735, 0.6835], ["Hf", 0.1813, 0.6622, 0.7663], ["Zr", 0.4782, 0.1309, 0.9354], ["O", 0.3327, 0.4642, 0.904], ["O", 0.3404, 0.6732, 0.6838], ["N", 0.4886, 0.4942, 0.9605], ["Zr", 0.8433, 0.324, 0.9413], ["O", 0.5389, 0.0411, 0.8218], ["O", 0.8168, 0.1953, 0.6917], ["Hf", 0.0174, 0.7963, 0.9393], ["O", 0.5724, 0.7835, 0.8057], ["N", 0.9831, 0.9202, 0.9101], ["O", 0.055, 0.4125, 0.8519], ["O", 0.6639, 0.2927, 0.9605], ["O", 0.6884, 0.3487, 0.7933], ["Zr", 0.6887, 0.1819, 0.6563], ["Hf", 0.4371, 0.6584, 0.8851], ["Hf", 0.4842, 0.8261, 0.6523], ["O", 0.3095, 0.0121, 0.9051], ["N", 0.3655, 0.8309, 0.7743], ["Hf", 0.9338, 0.6211, 0.7171], ["O", 0.948, 0.5942, 0.856], ["O", 0.5207, 0.4904, 0.6273], ["O", 0.1513, 0.1735, 0.8533], ["N", 0.8405, 0.6699, 0.9604], ["O", 0.0234, 0.5431, 0.6283], ["O", 0.6684, 0.3476, 0.6603], ["Hf", 0.6646, 0.4401, 0.8865], ["O", 0.1615, 0.8363, 0.6245], ["Zr", 0.6452, 0.5191, 0.6572], ["Zr", 0.1804, 0.5239, 0.6503], ["Zr", 0.162, 0.2189, 0.6504], ["N", 0.3732, 0.1433, 0.8136], ["Zr", 0.6133, 0.9326, 0.9314], ["O", 0.5008, 0.6876, 0.7346], ["O", 0.7722, 0.0427, 0.8518], ["O", 0.532, 0.5114, 0.7891], ["N", 0.7248, 0.6366, 0.9007], ["O", 0.2318, 0.624, 0.8817], ["O", 0.7661, 0.6143, 0.7404], ["N", 0.5094, 0.0163, 0.6328], ["N", 0.831, 0.6842, 0.6331], ["Zr", 0.0014, 0.3811, 0.7063], ["Hf", 0.1656, 0.3463, 0.7605], ["O", 0.0938, 0.7173, 0.9072], ["Zr", 0.2089, 0.5651, 0.8301], ["Hf", 0.69, 0.7147, 0.7158], ["Zr", 0.7048, 0.5232, 0.779], ["O", 0.3591, 0.1805, 0.9602], ["O", 0.9892, 0.4748, 0.9622], ["Hf", 0.0108, 0.6963, 0.6514], ["O", 0.4246, 0.9422, 0.6828], ["N", 0.9796, 0.3107, 0.9014], ["Hf", 0.1677, 0.3369, 0.8785], ["O", 0.664, 0.1438, 0.9154], ["O", 0.5432, 0.7269, 0.9205], ["Zr", 0.6623, 0.6534, 0.9428], ["N", 0.4946, 0.9799, 0.9574], ["O", 0.8017, 0.0026, 0.9071], ["N", 0.5435, 0.5587, 0.6898], ["N", 0.1676, 0.1934, 0.9079], ["Zr", 0.7885, 0.1767, 0.8811], ["O", 0.6415, 0.0252, 0.7458], ["O", 0.3479, 0.7842, 0.8381], ["Zr", 0.3216, 0.9223, 0.81], ["Hf", 0.9898, 0.7498, 0.829], ["Zr", 0.8321, 0.8676, 0.6528], ["Hf", 0.5791, 0.8964, 0.8416], ["Zr", 0.1445, 0.026, 0.8842], ["O", 0.8377, 0.6901, 0.6869], ["Hf", 0.5759, 0.2463, 0.8255], ["O", 0.1176, 0.9162, 0.8027], ["O", 0.5051, 0.318, 0.9111], ["O", 0.0124, 0.983, 0.9625], ["Zr", 0.3098, 0.992, 0.6491], ["O", 0.8187, 0.2217, 0.6274], ["O", 0.1738, 0.8417, 0.9633], ["Hf", 0.5355, 0.5784, 0.8289], ["O", 0.8124, 0.6614, 0.8079], ["O", 0.2053, 0.9061, 0.8528], ["N", 0.6611, 0.8437, 0.6334], ["N", 0.3447, 0.5058, 0.8463], ["Hf", 0.9931, 0.103, 0.9339], ["N", 0.6129, 0.7365, 0.8589], ["O", 0.1593, 0.2864, 0.9597], ["Hf", 0.1811, 0.1099, 0.8153], ["N", 0.1484, 0.8627, 0.6772], ["O", 0.7595, 0.8748, 0.7473], ["Zr", 0.3399, 0.3375, 0.9366]]}, "structure_after_r2scan": {"lattice_angstrom": [[9.567, 5.524, 0.0], [-9.567, 5.524, 0.0], [0.0, 0.0, 47.56]], "sites_fractional": [["Ga", 0.002, 0.5063, 0.5892], ["Ga", 0.1645, 0.8366, 0.5857], ["Ga", 0.9987, 0.0092, 0.5935], ["Ga", 0.1678, 0.3415, 0.5879], ["Ga", 0.3339, 0.6733, 0.5892], ["Ga", 0.329, 0.171, 0.5942], ["Ga", 0.4996, 0.5053, 0.5898], ["Ga", 0.6636, 0.8384, 0.5924], ["Ga", 0.5012, 0.0044, 0.592], ["Ga", 0.6648, 0.3367, 0.5833], ["Ga", 0.8296, 0.6746, 0.5923], ["Ga", 0.8346, 0.1754, 0.5902], ["N", 0.166, 0.6699, 0.5746], ["N", 0.3356, 0.0079, 0.5773], ["N", 0.1659, 0.1701, 0.5771], ["N", 0.3368, 0.5074, 0.5755], ["N", 0.5016, 0.8408, 0.5763], ["N", 0.4954, 0.3337, 0.5769], ["N", 0.6659, 0.673, 0.5769], ["N", 0.8318, 0.0063, 0.5778], ["N", 0.6651, 0.1696, 0.576], ["N", 0.8326, 0.5068, 0.5773], ["N", 0.9955, 0.8401, 0.5769], ["N", 0.998, 0.3395, 0.5756], ["Ga", 0.1673, 0.6667, 0.5345], ["Ga", 0.3352, 0.0026, 0.536], ["Ga", 0.1662, 0.1657, 0.5362], ["Ga", 0.3341, 0.5014, 0.5351], ["Ga", 0.5009, 0.8345, 0.5358], ["Ga", 0.4966, 0.3326, 0.5352], ["Ga", 0.6668, 0.6683, 0.536], ["Ga", 0.8333, 0.0002, 0.5365], ["Ga", 0.6662, 0.1648, 0.5348], ["Ga", 0.8352, 0.503, 0.5351], ["Ga", 0.9982, 0.8348, 0.5358], ["Ga", 0.9995, 0.3337, 0.5351], ["N", 0.0, 0.5, 0.5219], ["N", 0.1667, 0.8333, 0.5219], ["N", 0.0, 0.0, 0.5219], ["N", 0.1667, 0.3333, 0.5219], ["N", 0.3333, 0.6667, 0.5219], ["N", 0.3333, 0.1667, 0.5219], ["N", 0.5, 0.5, 0.5219], ["N", 0.6667, 0.8333, 0.5219], ["N", 0.5, 0.0, 0.5219], ["N", 0.6667, 0.3333, 0.5219], ["N", 0.8333, 0.6667, 0.5219], ["N", 0.8333, 0.1667, 0.5219], ["Ga", 0.0, 0.5, 0.4807], ["Ga", 0.1667, 0.8333, 0.4807], ["Ga", 0.0, 0.0, 0.4807], ["Ga", 0.1667, 0.3333, 0.4807], ["Ga", 0.3333, 0.6667, 0.4807], ["Ga", 0.3333, 0.1667, 0.4807], ["Ga", 0.5, 0.5, 0.4807], ["Ga", 0.6667, 0.8333, 0.4807], ["Ga", 0.5, 0.0, 0.4807], ["Ga", 0.6667, 0.3333, 0.4807], ["Ga", 0.8333, 0.6667, 0.4807], ["Ga", 0.8333, 0.1667, 0.4807], ["N", 0.1667, 0.6667, 0.4673], ["N", 0.3333, 1.0, 0.4673], ["N", 0.1667, 0.1667, 0.4673], ["N", 0.3333, 0.5, 0.4673], ["N", 0.5, 0.8333, 0.4673], ["N", 0.5, 0.3333, 0.4673], ["N", 0.6667, 0.6667, 0.4673], ["N", 0.8333, 1.0, 0.4673], ["N", 0.6667, 0.1667, 0.4673], ["N", 0.8333, 0.5, 0.4673], ["N", 0.0, 0.8333, 0.4673], ["N", 1.0, 0.3333, 0.4673], ["Ga", 0.1667, 0.6667, 0.4261], ["Ga", 0.3333, 1.0, 0.4261], ["Ga", 0.1667, 0.1667, 0.4261], ["Ga", 0.3333, 0.5, 0.4261], ["Ga", 0.5, 0.8333, 0.4261], ["Ga", 0.5, 0.3333, 0.4261], ["Ga", 0.6667, 0.6667, 0.4261], ["Ga", 0.8333, 1.0, 0.4261], ["Ga", 0.6667, 0.1667, 0.4261], ["Ga", 0.8333, 0.5, 0.4261], ["Ga", 0.0, 0.8333, 0.4261], ["Ga", 1.0, 0.3333, 0.4261], ["N", 0.0, 0.5, 0.4127], ["N", 0.1667, 0.8333, 0.4127], ["N", 0.0, 0.0, 0.4127], ["N", 0.1667, 0.3333, 0.4127], ["N", 0.3333, 0.6667, 0.4127], ["N", 0.3333, 0.1667, 0.4127], ["N", 0.5, 0.5, 0.4127], ["N", 0.6667, 0.8333, 0.4127], ["N", 0.5, 0.0, 0.4127], ["N", 0.6667, 0.3333, 0.4127], ["N", 0.8333, 0.6667, 0.4127], ["N", 0.8333, 0.1667, 0.4127], ["Ga", 0.0, 0.5, 0.3715], ["Ga", 0.1667, 0.8333, 0.3715], ["Ga", 0.0, 0.0, 0.3715], ["Ga", 0.1667, 0.3333, 0.3715], ["Ga", 0.3333, 0.6667, 0.3715], ["Ga", 0.3333, 0.1667, 0.3715], ["Ga", 0.5, 0.5, 0.3715], ["Ga", 0.6667, 0.8333, 0.3715], ["Ga", 0.5, 0.0, 0.3715], ["Ga", 0.6667, 0.3333, 0.3715], ["Ga", 0.8333, 0.6667, 0.3715], ["Ga", 0.8333, 0.1667, 0.3715], ["N", 0.1667, 0.6667, 0.358], ["N", 0.3333, 1.0, 0.358], ["N", 0.1667, 0.1667, 0.358], ["N", 0.3333, 0.5, 0.358], ["N", 0.5, 0.8333, 0.358], ["N", 0.5, 0.3333, 0.358], ["N", 0.6667, 0.6667, 0.358], ["N", 0.8333, 1.0, 0.358], ["N", 0.6667, 0.1667, 0.358], ["N", 0.8333, 0.5, 0.358], ["N", 0.0, 0.8333, 0.358], ["N", 1.0, 0.3333, 0.358], ["H", 0.3333, 1.0, 0.3366], ["H", 0.1667, 0.1667, 0.3366], ["H", 0.3333, 0.5, 0.3366], ["H", 0.5, 0.8333, 0.3366], ["H", 0.6667, 0.6667, 0.3366], ["H", 0.6667, 0.1667, 0.3366], ["H", 0.8333, 0.5, 0.3366], ["H", 0.0, 0.8333, 0.3366], ["H", 1.0, 0.3333, 0.3366], ["Ga", 0.9989, 0.4944, 0.9999], ["Ga", 0.1703, 0.8339, 0.0009], ["Ga", 0.0032, 0.9932, 0.0006], ["Ga", 0.1632, 0.3225, 0.9984], ["Ga", 0.3339, 0.6618, 0.0065], ["Ga", 0.3355, 0.1622, 0.0001], ["Ga", 0.5006, 0.4951, 0.9994], ["Ga", 0.6703, 0.8297, 0.0001], ["Ga", 0.4995, 0.9929, 0.9969], ["Ga", 0.6652, 0.3255, 0.9993], ["Ga", 0.8363, 0.6624, 0.9996], ["Ga", 0.8343, 0.1577, 0.9996], ["N", 0.1662, 0.6621, 0.0133], ["N", 0.3391, 0.9986, 0.0136], ["N", 0.1695, 0.1621, 0.0136], ["N", 0.3295, 0.4918, 0.0131], ["N", 0.5017, 0.8294, 0.0133], ["N", 0.5018, 0.3294, 0.0134], ["N", 0.667, 0.6624, 0.0136], ["N", 0.836, 0.9953, 0.0136], ["N", 0.6673, 0.1583, 0.0127], ["N", 0.8319, 0.4929, 0.0133], ["N", 0.0016, 0.8282, 0.0147], ["N", 0.0005, 0.327, 0.0129], ["Ga", 0.1648, 0.6662, 0.0551], ["Ga", 0.3348, 0.0006, 0.0543], ["Ga", 0.1672, 0.1659, 0.0544], ["Ga", 0.3327, 0.4968, 0.0549], ["Ga", 0.5021, 0.8354, 0.0549], ["Ga", 0.5006, 0.3327, 0.0543], ["Ga", 0.6671, 0.6662, 0.0543], ["Ga", 0.8341, 0.9999, 0.0545], ["Ga", 0.6667, 0.1655, 0.0538], ["Ga", 0.8324, 0.499, 0.0542], ["Ga", 0.9996, 0.8327, 0.0549], ["Ga", 0.0, 0.3321, 0.054], ["N", 0.0, 0.5, 0.0681], ["N", 0.1667, 0.8333, 0.0681], ["N", 0.0, 0.0, 0.0681], ["N", 0.1667, 0.3333, 0.0681], ["N", 0.3333, 0.6667, 0.0681], ["N", 0.3333, 0.1667, 0.0681], ["N", 0.5, 0.5, 0.0681], ["N", 0.6667, 0.8333, 0.0681], ["N", 0.5, 0.0, 0.0681], ["N", 0.6667, 0.3333, 0.0681], ["N", 0.8333, 0.6667, 0.0681], ["N", 0.8333, 0.1667, 0.0681], ["Ga", 0.0, 0.5, 0.1092], ["Ga", 0.1667, 0.8333, 0.1092], ["Ga", 0.0, 0.0, 0.1092], ["Ga", 0.1667, 0.3333, 0.1092], ["Ga", 0.3333, 0.6667, 0.1092], ["Ga", 0.3333, 0.1667, 0.1092], ["Ga", 0.5, 0.5, 0.1092], ["Ga", 0.6667, 0.8333, 0.1092], ["Ga", 0.5, 0.0, 0.1092], ["Ga", 0.6667, 0.3333, 0.1092], ["Ga", 0.8333, 0.6667, 0.1092], ["Ga", 0.8333, 0.1667, 0.1092], ["N", 0.1667, 0.6667, 0.1227], ["N", 0.3333, 1.0, 0.1227], ["N", 0.1667, 0.1667, 0.1227], ["N", 0.3333, 0.5, 0.1227], ["N", 0.5, 0.8333, 0.1227], ["N", 0.5, 0.3333, 0.1227], ["N", 0.6667, 0.6667, 0.1227], ["N", 0.8333, 1.0, 0.1227], ["N", 0.6667, 0.1667, 0.1227], ["N", 0.8333, 0.5, 0.1227], ["N", 0.0, 0.8333, 0.1227], ["N", 1.0, 0.3333, 0.1227], ["Ga", 0.1667, 0.6667, 0.1638], ["Ga", 0.3333, 1.0, 0.1638], ["Ga", 0.1667, 0.1667, 0.1638], ["Ga", 0.3333, 0.5, 0.1638], ["Ga", 0.5, 0.8333, 0.1638], ["Ga", 0.5, 0.3333, 0.1638], ["Ga", 0.6667, 0.6667, 0.1638], ["Ga", 0.8333, 1.0, 0.1638], ["Ga", 0.6667, 0.1667, 0.1638], ["Ga", 0.8333, 0.5, 0.1638], ["Ga", 0.0, 0.8333, 0.1638], ["Ga", 1.0, 0.3333, 0.1638], ["N", 0.0, 0.5, 0.1773], ["N", 0.1667, 0.8333, 0.1773], ["N", 0.0, 0.0, 0.1773], ["N", 0.1667, 0.3333, 0.1773], ["N", 0.3333, 0.6667, 0.1773], ["N", 0.3333, 0.1667, 0.1773], ["N", 0.5, 0.5, 0.1773], ["N", 0.6667, 0.8333, 0.1773], ["N", 0.5, 0.0, 0.1773], ["N", 0.6667, 0.3333, 0.1773], ["N", 0.8333, 0.6667, 0.1773], ["N", 0.8333, 0.1667, 0.1773], ["Ga", 0.0, 0.5, 0.2184], ["Ga", 0.1667, 0.8333, 0.2184], ["Ga", 0.0, 0.0, 0.2184], ["Ga", 0.1667, 0.3333, 0.2184], ["Ga", 0.3333, 0.6667, 0.2184], ["Ga", 0.3333, 0.1667, 0.2184], ["Ga", 0.5, 0.5, 0.2184], ["Ga", 0.6667, 0.8333, 0.2184], ["Ga", 0.5, 0.0, 0.2184], ["Ga", 0.6667, 0.3333, 0.2184], ["Ga", 0.8333, 0.6667, 0.2184], ["Ga", 0.8333, 0.1667, 0.2184], ["N", 0.1667, 0.6667, 0.2319], ["N", 0.3333, 1.0, 0.2319], ["N", 0.1667, 0.1667, 0.2319], ["N", 0.3333, 0.5, 0.2319], ["N", 0.5, 0.8333, 0.2319], ["N", 0.5, 0.3333, 0.2319], ["N", 0.6667, 0.6667, 0.2319], ["N", 0.8333, 1.0, 0.2319], ["N", 0.6667, 0.1667, 0.2319], ["N", 0.8333, 0.5, 0.2319], ["N", 0.0, 0.8333, 0.2319], ["N", 1.0, 0.3333, 0.2319], ["H", 0.3333, 1.0, 0.2533], ["H", 0.1667, 0.1667, 0.2533], ["H", 0.3333, 0.5, 0.2533], ["H", 0.5, 0.8333, 0.2533], ["H", 0.6667, 0.6667, 0.2533], ["H", 0.6667, 0.1667, 0.2533], ["H", 0.8333, 0.5, 0.2533], ["H", 0.0, 0.8333, 0.2533], ["H", 1.0, 0.3333, 0.2533], ["Zr", 0.7963, 0.0472, 0.7249], ["O", 0.1713, 0.4885, 0.7911], ["O", 0.5666, 0.4226, 0.8459], ["N", 0.333, 0.6845, 0.6284], ["Hf", 0.351, 0.5078, 0.7084], ["Zr", 0.5526, 0.8331, 0.7646], ["O", 0.125, 0.6943, 0.8047], ["O", 0.8438, 0.1482, 0.9593], ["Zr", 0.2821, 0.8304, 0.8827], ["N", 0.1666, 0.3592, 0.6265], ["N", 0.4833, 0.8726, 0.8882], ["O", 0.1768, 0.5138, 0.7346], ["O", 0.3119, 0.3698, 0.7391], ["N", 0.9889, 0.0274, 0.6343], ["Hf", 0.0199, 0.5229, 0.8902], ["O", 0.9796, 0.2234, 0.7375], ["O", 0.7578, 0.8955, 0.6922], ["O", 0.9428, 0.866, 0.8552], ["N", 0.3061, 0.1607, 0.635], ["Hf", 0.7887, 0.8155, 0.8846], ["O", 0.671, 0.8292, 0.9613], ["O", 0.6816, 0.2689, 0.8611], ["N", 0.1109, 0.7396, 0.7356], ["O", 0.8207, 0.4206, 0.9047], ["O", 0.1245, 0.1967, 0.7879], ["O", 0.8862, 0.4371, 0.7318], ["N", 0.044, 0.5718, 0.6841], ["Hf", 0.2373, 0.7761, 0.7005], ["N", 0.1651, 0.3672, 0.6835], ["Hf", 0.1795, 0.6583, 0.7659], ["Zr", 0.4696, 0.1203, 0.9351], ["O", 0.3442, 0.4644, 0.9045], ["O", 0.3365, 0.6651, 0.6837], ["N", 0.4891, 0.4953, 0.9603], ["Zr", 0.8375, 0.3178, 0.9414], ["O", 0.5313, 0.0363, 0.8211], ["O", 0.8127, 0.1911, 0.6913], ["Hf", 0.0175, 0.8037, 0.9399], ["O", 0.5714, 0.788, 0.8053], ["N", 0.9749, 0.9209, 0.9103], ["O", 0.0408, 0.3926, 0.8552], ["O", 0.6599, 0.2903, 0.9605], ["O", 0.6795, 0.3409, 0.792], ["Zr", 0.6865, 0.1772, 0.6561], ["Hf", 0.4381, 0.6553, 0.8851], ["Hf", 0.4814, 0.8187, 0.6528], ["O", 0.3024, 0.0035, 0.9052], ["N", 0.363, 0.827, 0.7731], ["Hf", 0.9282, 0.6169, 0.7169], ["O", 0.0203, 0.6124, 0.8536], ["O", 0.5178, 0.4878, 0.6274], ["O", 0.1517, 0.172, 0.8538], ["N", 0.8418, 0.6709, 0.9604], ["O", 0.0222, 0.5394, 0.628], ["O", 0.6669, 0.3442, 0.6586], ["Hf", 0.65, 0.4206, 0.8856], ["O", 0.1602, 0.8327, 0.6243], ["Zr", 0.6419, 0.5147, 0.6573], ["Zr", 0.1775, 0.519, 0.6506], ["Zr", 0.1589, 0.2145, 0.6507], ["N", 0.3669, 0.1379, 0.8117], ["Zr", 0.6176, 0.935, 0.9297], ["O", 0.4957, 0.6826, 0.7343], ["O", 0.7624, 0.0474, 0.8513], ["O", 0.5342, 0.5179, 0.7887], ["N", 0.7293, 0.6195, 0.8994], ["O", 0.2324, 0.6163, 0.8855], ["O", 0.7645, 0.6138, 0.7407], ["N", 0.5073, 0.0109, 0.6327], ["N", 0.8285, 0.6805, 0.6329], ["Zr", 0.996, 0.3763, 0.7066], ["Hf", 0.1554, 0.3415, 0.7614], ["O", 0.0856, 0.7149, 0.9083], ["Zr", 0.1804, 0.5599, 0.8318], ["Hf", 0.6848, 0.7097, 0.7158], ["Zr", 0.7039, 0.5205, 0.7793], ["O", 0.357, 0.1758, 0.9606], ["O", 0.9838, 0.4721, 0.9617], ["Hf", 0.009, 0.6926, 0.651], ["O", 0.4223, 0.9348, 0.6825], ["N", 0.9854, 0.3058, 0.9055], ["Hf", 0.1726, 0.3371, 0.879], ["O", 0.6594, 0.1415, 0.9145], ["O", 0.5949, 0.746, 0.9138], ["Zr", 0.6641, 0.6461, 0.9421], ["N", 0.4971, 0.9771, 0.9572], ["O", 0.8043, 0.0134, 0.906], ["N", 0.5385, 0.5512, 0.6902], ["N", 0.1711, 0.192, 0.908], ["Zr", 0.7962, 0.186, 0.8807], ["O", 0.6367, 0.0223, 0.7451], ["O", 0.3414, 0.7811, 0.8393], ["Zr", 0.3173, 0.9193, 0.809], ["Hf", 0.9961, 0.7533, 0.8296], ["Zr", 0.8272, 0.8622, 0.6528], ["Hf", 0.5744, 0.8947, 0.8411], ["Zr", 0.1378, 0.0202, 0.8841], ["O", 0.8306, 0.6855, 0.6866], ["Hf", 0.5684, 0.2399, 0.8242], ["O", 0.1091, 0.9131, 0.8026], ["O", 0.4973, 0.3066, 0.9116], ["O", 0.0098, 0.9863, 0.9622], ["Zr", 0.3082, 0.9864, 0.6491], ["O", 0.8171, 0.2157, 0.6273], ["O", 0.1752, 0.8454, 0.9633], ["Hf", 0.5214, 0.5699, 0.8288], ["O", 0.8172, 0.6447, 0.8098], ["O", 0.2049, 0.9123, 0.8527], ["N", 0.6576, 0.8389, 0.6328], ["N", 0.3316, 0.5066, 0.8467], ["Hf", 0.9918, 0.1086, 0.9325], ["N", 0.6084, 0.7318, 0.8573], ["O", 0.1609, 0.2889, 0.9599], ["Hf", 0.176, 0.1061, 0.8155], ["N", 0.1466, 0.8573, 0.6772], ["O", 0.7551, 0.8713, 0.7467], ["Zr", 0.3377, 0.3319, 0.937]]}, "definitions": "The barrier for holes is the channel's valence edge less the insulator's, and that for electrons is the insulator's conduction edge less the channel's. By our own rule, the glass's valence edge passes over one filled level for every 20 anions, which in oxides usually puts it 0.2 to 0.7 eV under the highest, and with nitrogen can put it further. Its conduction edge passes over up to as many empty levels that are spread over fewer than ten atoms.", "run_times": ["r²SCAN and HSE06 on the channel's crystal (4 atoms): 11 s on 16 vCPUs (Intel Xeon).", "melt, quench and vibrations of the glass with PET-MAD, 6 runs (104 atoms): 1,840 to 3,046 s each on 4 vCPUs (AMD EPYC).", "r²SCAN relaxation of the glass in the DFT code, 6 runs (104 atoms): 248 to 1,018 s each on 16 vCPUs (Intel Xeon).", "levels of the glass in the DFT code, once with HSE06 and twice with dielectric-dependent PBE0, 6 runs (104 atoms): 419 to 1,537 s each on 16 vCPUs (Intel Xeon).", "melt and quench of the insulator on the channel with PET-MAD, 10 runs (285 atoms): 787 to 1,950 s each on 16 vCPUs (AMD EPYC).", "r²SCAN relaxation of the stack in the DFT code, 10 runs (375 atoms): 430 to 2,099 s each on 16 vCPUs (Intel Xeon)."]}